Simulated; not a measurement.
{"formula": "NbMnFe4", "space_group": "F-43m", "property": "plasma frequency and Fermi velocity", "method": {"name": "r²SCAN", "program": "The DFT code and BoltzTraP2 26.3.1", "known_error": "In our tests on 28 metals, its plasma frequencies missed the measured ones by 13% in the median and were mostly too high, most of all in the magnets Fe and FeSn, at 1.7 and 2.6 times the measured."}, "notes": ["BoltzTraP2 interpolated the bands from 104 irreducible k-points. The sums over the Fermi surface are at 300 K, without spin–orbit coupling. The plasma frequency is Drude's, unscreened. All electrons are taken to have one mean free path λ, which isn't calculated. Correlations that make electrons heavier are left out.", "These are the figures of the magnetic order that is given, and can change much with that order.", "The remaining notes are on the crystal's structure and ground state.", "r²SCAN can give a metal moments that are too large, or that the real one lacks, and can choose the wrong order."], "values": {"plasma_frequency_eV": 3.04, "rms_fermi_velocity_1e5_m_per_s": 3.24, "resistivity_times_mean_free_path_1e-16_ohm_m2": 19.5, "spin_polarisation_of_current_percent": 23}, "structure": {"cell": {"a": 6.809}, "sites": [["Nb", "4a", 0, 0, 0], ["Mn", "4c", 0.25, 0.25, 0.25], ["Fe", "16e", 0.6243, 0.6243, 0.6243]], "relaxed_in": "r²SCAN", "starting_structure": "a calculated one from the Alexandria database"}, "ground_state": {"method": "r²SCAN", "program": "dft", "energy_above_hull_meV_per_atom": 0, "magnetic_order": "ferrimagnetic"}, "notes_on_the_results": {"notes": ["The mean plasma frequency is 2.38 eV for the majority spin and 1.89 eV for the minority spin, which add in squares. In these sums the two spins have 0.20 and 0.24 states per eV and atom, with root-mean-square velocities of 3.78 and 2.72 × 10⁵ m/s. With one relaxation time, the current's spin polarisation is 23%, in favour of the majority spin."]}, "run_times": {"this_property": ["r²SCAN single point with band energies, 2 runs (6 atoms, 10×10×10 k-mesh, spin-polarised): 18 s (bands at 45 k-points) and 28 s (bands at 104 k-points) on 4 vCPUs (AMD EPYC).", "r²SCAN single point with band energies (6 atoms, 10×10×10 k-mesh, bands at 320 k-points, spin-polarised): 19 s on 16 vCPUs (AMD EPYC).", "BoltzTraP2, band interpolation and Boltzmann transport, 2 runs (6 atoms): 6 s (9 bands, 45 irreducible k-points) and 7 s (10 bands, 104 irreducible k-points) on 4 vCPUs (Intel Xeon).", "Together these used 9.0 vCPU-minutes."]}}